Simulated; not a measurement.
{"formula": "Ge2S3", "space_group": "Pnma", "property": "point defect", "of": {"defect": "N on S's site", "site": ["S", "4c", 0.2664, 0.25, 0.709]}, "method": {"name": "HSE06 supercell at one k-point, with the atoms held where r²SCAN+rVV10 left them after a search in PBEsol, and corrected for its size", "program": "VASP 6.6.1, with our DFT code for the band gap and the permittivities, and pydefect 0.10.1 for the correction"}, "notes": ["Only the nearest neighbours are listed, so longer bonds may be left out."], "caution": "The crystal's structure or ground state is in some doubt; see the notes after the results.", "values": {"host_band_gap_eV": 0.99, "stable_charges": [1, -1], "transition_levels": [{"charges": "+1/-1", "above_valence_band_eV": 0.26, "below_conduction_band_eV": 0.73}]}, "structure": {"cell": {"a": 8.741, "b": 3.472, "c": 13.639}, "sites": [["Ge", "4c", 0.0546, 0.25, 0.1631], ["Ge", "4c", 0.1523, 0.25, 0.5518], ["S", "4c", 0.025, 0.25, 0.3962], ["S", "4c", 0.1759, 0.25, -0.0011], ["S", "4c", 0.2664, 0.25, 0.709]], "relaxed_in": "r²SCAN+rVV10", "starting_structure": "a guess, made by putting other elements into another crystal's structure, and relaxing or resizing it with learned potentials"}, "ground_state": {"method": "r²SCAN+rVV10", "program": "our DFT code", "energy_above_hull_meV_per_atom": 83, "magnetic_order": "none"}, "notes_on_the_results": {"notes": ["Charges from +1 to −1 were calculated, in a supercell of 80 atoms whose images lie 11.2 Å apart. There, at one mean-value k-point, away from Γ, VASP relaxed twelve defect structures with PBEsol, and then, with r²SCAN+rVV10, the best at each charge that the defect held. A relaxation stops, often at its first step in the second functional, once it is predicted to gain under 4 meV more in the first or 8 meV in the second, and that gain is counted. One that runs out of steps may have up to 50 meV left. The size correction (after Kumagai and Oba) uses a static permittivity of 13 to 21 by axis. Of three sites it is on the one that is lowest at a charge of −1, by 0.03 and 0.15 eV in PBEsol. Its other charges were started only there, and on another site its levels may differ.", "VASP then ran HSE06 on two of the defect's structures and on the perfect cell, with the atoms held. Those are the states that were stable in r²SCAN or might become so, and the hybrid hasn't tested any other charge. The valence-band top is the perfect cell's highest level, moved by r²SCAN's step from its k-point to the true top, and the gap of 1.0 eV is HSE06's by our DFT code.", "As the Fermi level rises through the gap, the defect's charge goes from +1 to −1. (+1/−1) lies 0.26 eV above the valence-band top and 0.73 eV below the conduction-band bottom. It takes more than one electron at once (negative U), and there the charge 0 lies 0.23 eV higher by a hydrogen-like estimate.", "Counting from the valence-band top, the study from r²SCAN+rVV10's energies, in the same gap, has (+1/−1) at 0.12 eV.", "At a charge of −1, it has 3 Ge at 1.90 to 1.93 Å, where S had 3 Ge at 2.37 to 2.42 Å, and lies 0.8 Å off the site. At a charge of +1, it has 1 S at 1.66 Å and 2 Ge at 1.92 to 2.06 Å, where S had 3 Ge at 2.37 to 2.42 Å (of which 1 Ge is now 3.96 Å away), and lies 1.8 Å off the site, and one Ge atom has moved 1.2 Å towards the defect's site.", "The remaining notes are on the crystal's structure and ground state.", "At its size, the gap in r²SCAN+rVV10 is typically 20 to 40% too narrow, by our tests, and can be under half the real one."], "on_the_method": {"known_error": "Only two deep acceptors' levels were checked, which were 0.06 and 0.13 eV deeper than measured."}}, "run_times": {"this_property": ["Our DFT code, r²SCAN single point, 2 runs (20 atoms): 10 s (20 k-points) and 21 s (96 k-points) on 4 vCPUs.", "Our DFT code, r²SCAN single point with band energies, 2 runs (20 atoms, 60 k-points): 8 s (bands at 26 k-points) and 14 s (bands at 85 k-points) on 16 vCPUs (AMD EPYC).", "Our DFT code, r²SCAN single point with band energies (20 atoms, 60 k-points, bands at 7 k-points): 15 s on 4 vCPUs (AMD EPYC).", "Our DFT code, HSE06 single point with band energies (20 atoms, 32 k-points, bands at 5 k-points): 3.5 min on 32 vCPUs (AMD EPYC).", "Our DFT code, r²SCAN single point with band energies (20 atoms, 72 k-points, bands at 4 k-points): 23 s on 4 vCPUs (Intel Xeon).", "Our DFT code, r²SCAN DFPT Γ-point phonons, permittivity and Born charges with their ground state (20 atoms, 96 k-points, further k-points of its own for the field's response): 1.8 min on 16 vCPUs (AMD EPYC).", "pydefect, finite-size charge corrections, 13 runs: 2 to 3 s each on 4 vCPUs, summing to 28 s.", "Its runs, timed or not, include those on the perfect crystal, and the semilocal search for the defect's structures."]}}